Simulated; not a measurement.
{"formula": "BaZn3(BO3)2F2", "space_group": "P-3", "property": "surface energy and band edges", "of": {"face": "(1 0 -1 0)", "termination": "ZnF (out of ZnBF), with O at 0.15 Å, B (out of ZnBF) at 1.41 Å and O at 1.57 Å beneath it as cut"}, "method": {"name": "r²SCAN on a slab, with HSE06 for the band edges that are marked so", "program": "dft", "known_error": "In our tests on ten faces, ionisation energies were on average 0.4 eV off in HSE06 and 0.8 in r²SCAN, and up to 1.1 and 1.7 too low (MgO), and seven faces' affinities 0.3 and 0.4 eV off on average, and up to 0.9 and 1.2; the surface energy is untested."}, "notes": ["The band edges are the crystal's own, and leave out the face's states in the gap.", "The cut isn't flat, but goes round some atoms.", "The slab is bare and stoichiometric. A learned potential (PET-OMat) chose its cut and starting positions, from which r²SCAN relaxed it, with its middle held. A reconstruction may have been missed.", "The remaining notes are on the crystal's structure and ground state.", "The gap in r²SCAN is typically 20 to 30% too narrow, by our tests."], "values": {"surface_energy_J_per_m2": 1.06, "ionisation_energy_eV": 7.68, "electron_affinity_eV": 3.32, "ionisation_energy_hse06_eV": 8.58, "electron_affinity_hse06_eV": 2.9, "gap_at_face_eV": 3.7, "filled_surface_states_above_valence_top_eV": 0.66, "tensile_surface_stress_averaged_over_directions_N_per_m": 0.5, "outer_atoms_move_out_from_slab_middle_A": {"Zn": -0.29, "F": -0.51}}, "structure": {"cell": {"a": 4.89, "c": 7.695}, "sites": [["Ba", "1a", 0, 0, 0], ["Zn", "1b", 0, 0, 0.5], ["Zn", "2d", "1/3", "2/3", 0.289], ["B", "2d", "1/3", "2/3", 0.6718], ["O", "6g", 0.0721, 0.3683, 0.67], ["F", "2d", "1/3", "2/3", 0.0318]], "relaxed_in": "r²SCAN", "starting_structure": "a calculated one from the Open Quantum Materials Database", "slab": {"atoms": 70, "thickness_A": 21.2, "surface_cell": {"a": 4.89, "b": 7.7, "gamma": 90.0}}}, "ground_state": {"method": "r²SCAN", "program": "dft", "energy_above_hull_meV_per_atom": 12, "magnetic_order": "none"}, "notes_on_the_results": {"notes": ["The cut breaks 10.6 Ba–F (2.83 Å), 10.6 Zn–O (1.93 to 2.11 Å) and 5.3 Ba–O (3.03 Å) bonds per nm², for the two new faces together.", "Another cut of this face gives 0.98 J/m²."]}, "run_times": {"this_property": ["The learned potential PET-OMat, first guess at the structure, which DFT may not use (14 atoms): 9 s on 4 vCPUs (Intel Xeon).", "The learned potential PET-OMat, screening and relaxations of candidate slabs, 3 runs (at most 128 atoms): from 2.5 min (1 face) to 10 min (12 faces) on 16 vCPUs (AMD EPYC), summing to 16 min.", "r²SCAN single point, 16 runs: from 11 s (42 atoms, 6 k-points, cell with vacuum) to 1.9 min (140 atoms, 9 k-points, cell with vacuum) on 16 vCPUs, summing to 8.4 min.", "r²SCAN single point, 5 runs: from 11 s (14 atoms, 100 k-points) to 62 s (28 atoms, 25 k-points, cell with vacuum) on 4 vCPUs (Intel Xeon), summing to 2.6 min.", "r²SCAN relaxation in a fixed cell, 10 runs (cell with vacuum): from 13 s (42 atoms, 16 k-points, 3 steps) to 1.9 min (84 atoms, 8 k-points, 10 steps) on 16 vCPUs, summing to 9.6 min.", "r²SCAN single point with band energies, 5 runs (cell with vacuum): from 38 s (42 atoms, 25 k-points, bands at 14 k-points) to 3.5 min (140 atoms, 9 k-points, bands at 17 k-points) on 16 vCPUs (Intel Xeon), summing to 9.2 min.", "r²SCAN single point with band energies, 2 runs (14 atoms, bands at 1 k-point): 9 s (36 k-points) and 9 s (48 k-points) on 4 vCPUs (Intel Xeon).", "HSE06 single point with band energies (14 atoms, 36 k-points, bands at 1 k-point): 14 s on 16 vCPUs (Intel Xeon).", "HSE06 single point, 5 runs (cell with vacuum): from 43 s (28 atoms, 9 k-points) to 2.8 min (84 atoms, 4 k-points) on 16 vCPUs (Intel Xeon), summing to 9.4 min.", "Together these used 14 vCPU-hours.", "These runs were for 5 cuts of its faces together."]}}